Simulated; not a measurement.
{"formula": "SrPdGa", "space_group": "Pbcm", "property": "Bader charges", "method": {"name": "r²SCAN, with Bader's analysis of the density", "program": "our DFT code", "known_error": "In our tests on over 100 crystals, our DFT code's and VASP's mean charges of an element differed by 0.01 e in the median, and by about 0.3 e at most, in perchlorates, where our DFT code's match a calculation with all the electrons."}, "notes": ["A Bader charge is not an oxidation state: in a salt it's usually smaller, and in an alloy it also counts how the atoms share the space.", "Our own script averages the atoms' charges, and gives any maximum of the density on a bond between two like atoms of a non-metal or metalloid to those atoms.", "Electrons between the atoms, as in an electride, count as an atom's unless the density has a maximum there."], "values": {"mean_charges_e": {"Sr": 1.29, "Pd": -1.14, "Ga": -0.15}, "mean_basin_volumes_Å3": {"Sr": 20.4, "Pd": 26.2, "Ga": 21.6}}, "structure": {"cell": {"a": 5.932, "b": 7.938, "c": 5.791}, "sites": [["Sr", "4d", 0.1445, 0.0944, 0.25], ["Pd", "4d", 0.3741, 0.4759, 0.25], ["Ga", "4c", 0.6021, 0.25, 0]], "relaxed_in": "r²SCAN", "starting_structure": "a calculated one, made by putting other elements into a structure from the Materials Project or the Crystallography Open Database and relaxing it with the learned potential PET-OMat"}, "ground_state": {"method": "r²SCAN", "program": "our DFT code", "energy_above_hull_meV_per_atom": 51, "magnetic_order": "none"}, "notes_on_the_results": {"notes": ["The remaining notes are on the crystal's structure and ground state.", "The crystal lies 51 meV per atom above another structure of this formula, one built by analogy with a form of LaNiGa, in space group P2_1/c."]}, "run_times": {"this_property": ["Our DFT code, r²SCAN single point with Bader charges (12 atoms, 350 k-points): 25 s on 16 vCPUs (Intel Xeon)."]}}